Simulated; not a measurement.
{"formula": "Y3Pt2Ge3", "space_group": "Cmcm", "property": "orbital make-up of the electronic states", "method": {"name": "r²SCAN, with Löwdin's projections of the states", "program": "our DFT code", "known_error": "In our tests on 61 crystals, our DFT code and VASP agreed within 0.05 eV on a centre and 1 point on a share nine times in ten, but another choice of orbitals often changes a share by 10 to 60% of itself, and typically moves a centre by 0.1 eV, or by 0.3 for an early metal's d and 0.7 for a metal's p."}, "notes": ["Our DFT code projects the states on free atoms' orbitals, made orthogonal by Löwdin's method, and our own script averages over energy, so counts and shares are approximate.", "A shell's centre is the mean energy of the middle 80% of its filled states, over all its element's atoms, and its marks are the means around their 10% and 90% points. Its count includes its share of the bonds, so a formally empty shell has one too.", "Energies are from the Fermi level, and states are counted down to −12 eV, or −17 for Y 4d, Ge 4s and Ge 4p. A shell may have gaps between its marks, so its centre is a mean and needn't be a level. Weight in a distant band can pull a mark far out, and the centre too.", "Densities of states are of both spins, and are converged to about 5%, except beside narrow peaks and in dips. Those at the Fermi level are averaged over about 0.1 eV, so beside a steep edge they take in its tail.", "The rest of the states lies in shells that aren't named, such as most elements' outer s, or in no orbital, as between the atoms. Most metals' empty p shells aren't projected on, so their neighbours' counts and shares take in part of that weight.", "The d shell of Y is wide enough to take in part of the neighbours' states, so its weight in the filled states and at the Fermi level can be too high.", "These states are calculated without spin–orbit coupling, which would split Pt 5d."], "values": {"filled_shells": {"Y 4d": {"electrons_per_atom": 2.0, "centre_eV": -2.76, "lower_mark_eV": -7.6, "upper_mark_eV": -0.5}, "Pt 5d": {"electrons_per_atom": 8.9, "centre_eV": -3.86, "lower_mark_eV": -5.2, "upper_mark_eV": -2.1}, "Ge 4s": {"electrons_per_atom": 1.4, "centre_eV": -9.07, "lower_mark_eV": -10.8, "upper_mark_eV": -4.0}, "Ge 4p": {"electrons_per_atom": 3.1, "centre_eV": -3.16, "lower_mark_eV": -5.9, "upper_mark_eV": -0.8}}, "states_at_the_fermi_level_per_eV_per_atom": 0.24, "mean_states_per_eV_per_atom_in_ranges_from_the_fermi_level": {"−1.5 to 0 eV": 0.48, "−0.3 to 0 eV": 0.31, "0 to 0.3 eV": 0.21, "0 to 1.5 eV": 0.41}, "shares_at_the_fermi_level_percent": {"Y 4d": 47, "Ge 4p": 28, "Pt 5d": 15, "Ge 4s": 2, "the rest": 7}, "states_at_the_fermi_level_per_eV_per_atom_of_its_element": {"Y 4d": 0.3, "Pt 5d": 0.14, "Ge 4s": 0.015, "Ge 4p": 0.18}}, "structure": {"cell": {"a": 4.332, "b": 10.455, "c": 14.415}, "sites": [["Y", "4c", 0, 0.1305, 0.25], ["Y", "8f", 0, 0.4056, 0.1089], ["Pt", "8f", 0, 0.3092, 0.6047], ["Ge", "4c", 0, 0.838, 0.25], ["Ge", "8f", 0, 0.1166, 0.0341]], "relaxed_in": "r²SCAN", "starting_structure": "a calculated one from the Alexandria database"}, "ground_state": {"method": "r²SCAN", "program": "our DFT code", "energy_above_hull_meV_per_atom": 0, "magnetic_order": "none"}, "notes_on_the_results": {"notes": ["Within 1.5 eV of the Fermi level the density of states, per eV and atom and averaged over about 0.1 eV, is highest (0.82) at +0.90 eV. It stays above half of that from +0.38 to +1.13 eV. Within 1.5 eV of the Fermi level it is lowest (0.13) at +1.35 eV."]}, "run_times": {"this_property": ["Our DFT code, r²SCAN single point with density of states (16 atoms, 243 k-points, 1,280-point k-mesh for the density of states): 63 s on 16 vCPUs (AMD EPYC)."]}}